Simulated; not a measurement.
{"formula": "Y6TeSe3S2", "space_group": "C2/m", "property": "orbital make-up of the electronic states", "method": {"name": "r²SCAN, with Löwdin's projections of the states", "program": "our DFT code", "known_error": "In our tests on 61 crystals, our DFT code and VASP agreed within 0.05 eV on a centre and 1 point on a share nine times in ten, but another choice of orbitals often changes a share by 10 to 60% of itself, and typically moves a centre by 0.1 eV, or by 0.3 for an early metal's d and 0.7 for a metal's p."}, "notes": ["Our DFT code projects the states on free atoms' orbitals, made orthogonal by Löwdin's method, and our own script averages over energy, so counts and shares are approximate.", "A shell's centre is the mean energy of the middle 80% of its filled states, over all its element's atoms, and its marks are the means around their 10% and 90% points. Its count includes its share of the bonds, so a formally empty shell has one too.", "Energies are from the Fermi level, and states are counted down to −17 eV. A shell may have gaps between its marks, so its centre is a mean and needn't be a level. Weight in a distant band can pull a mark far out, and the centre too.", "Densities of states are of both spins, and are converged to about 5%, except beside narrow peaks and in dips. Those at the Fermi level are averaged over about 0.1 eV, so beside a steep edge they take in its tail.", "The rest of the states lies in shells that aren't named, such as most elements' outer s, or in no orbital, as between the atoms. Most metals' empty p shells aren't projected on, so their neighbours' counts and shares take in part of that weight.", "The d shell of Y is wide enough to take in part of the neighbours' states, so its weight in the filled states and at the Fermi level can be too high.", "These states are calculated without spin–orbit coupling, which would split Se 4p and Te 5p."], "structure": {"cell": {"a": 17.797, "b": 4.056, "c": 8.192, "beta": 103.64}, "sites": [["Y", "4i", 0.1716, 0, 0.5704], ["Y", "4i", 0.1746, 0, 0.1138], ["Y", "4i", 0.4877, 0, 0.7254], ["Te", "2a", 0, 0, 0], ["Se", "2c", 0, 0, 0.5], ["Se", "4i", 0.3384, 0, 0.1645], ["S", "4i", 0.3298, 0, 0.6609]], "relaxed_in": "r²SCAN", "starting_structure": "a calculated one from the Alexandria database"}, "values": {"filled_shells": {"Y 4d": {"electrons_per_atom": 2.2, "centre_eV": null, "lower_mark_eV": null, "upper_mark_eV": -0.3}, "Te 5s": {"electrons_per_atom": 1.6, "centre_eV": -13.1, "lower_mark_eV": -13.2, "upper_mark_eV": -12.6}, "Te 5p": {"electrons_per_atom": 4.5, "centre_eV": -4.67, "lower_mark_eV": -6.2, "upper_mark_eV": -3.6}, "Se 4p": {"electrons_per_atom": 4.6, "centre_eV": -5.01, "lower_mark_eV": -6.3, "upper_mark_eV": -4.0}, "S 3p": {"electrons_per_atom": 4.6, "centre_eV": -5.73, "lower_mark_eV": -6.6, "upper_mark_eV": -4.8}}, "states_at_the_fermi_level_per_eV_per_atom": 0.45, "mean_states_per_eV_per_atom_in_ranges_from_the_fermi_level": {"−1.5 to 0 eV": 0.3, "−0.3 to 0 eV": 0.47, "0 to 0.3 eV": 0.5, "0 to 1.5 eV": 0.67}, "shares_at_the_fermi_level_percent": {"Y 4d": 83, "Se 4p": 4, "S 3p": 2, "Te 5p": 1, "the rest": 9}, "states_at_the_fermi_level_per_eV_per_atom_of_its_element": {"Y 4d": 0.74, "Te 5s": 0.005, "Te 5p": 0.065, "Se 4p": 0.077, "S 3p": 0.065}}, "ground_state": {"method": "r²SCAN", "program": "our DFT code", "energy_above_hull_meV_per_atom": 55, "magnetic_order": "none"}, "notes_on_the_results": {"notes": ["Part of Y 4d lies far down, among the s bands, which pull its lower mark down to −10.6 eV, and can pull its centre too, which comes out at −3.73 eV, so neither is given as a value.", "Within 1.5 eV of the Fermi level the density of states, per eV and atom and averaged over about 0.1 eV, is highest (0.96) at the upper end of that range. Within 1.5 eV of the Fermi level it is lowest (0.16) at the lower end of that range."]}, "run_times": {"this_property": ["Our DFT code, r²SCAN single point with density of states (12 atoms, 405 k-points, 2,601-point k-mesh for the density of states): 2.2 min on 16 vCPUs (AMD EPYC)."]}}